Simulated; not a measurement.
{"formula": "Ta6Nb5", "space_group": "C2/m", "property": "relaxed structure and formation energy", "method": {"name": "r²SCAN", "program": "dft", "known_error": "On alloys and other crystals with few anions or none in our tests, it missed measured formation enthalpies by 0.05 eV per atom and volumes by 1.5% on average. Its competing phases and elements may have used one too. Put on one zero, their energies agreed within 0.13 meV per atom in nine of ten, but about one magnetic run in fifty ended in another state."}, "notes": ["A learned potential took the relaxation's first steps, and DFT finished it. No distortion of lower symmetry was looked for, except any that an order of spins or orbitals brings, so the crystal may be unstable against one.", "The values with spin–orbit coupling rest on a further run, with no atom moved. All the others leave it out.", "The hull is built from a list of measured and predicted phases of these elements, in the same method. Most of those were relaxed by a learned potential and then loosely by DFT, which in a few left the potential's cell as it was.", "In our tests the cohesive energies of 22 transition metals missed by 0.4 eV per atom on average, and a compound carries its elements' errors in proportion.", "The states at the Fermi level are averaged over about 0.1 eV.", "A label such as Ta1 counts that element's sites, in the structure's order.", "The formation energy is relative to bcc Ta and bcc Nb.", "Our list of phases has no other structure of this formula, so none was compared."], "structure": {"cell": {"a": 13.646, "b": 4.688, "c": 7.176, "beta": 120.15}, "sites": [["Ta", "4i", 0.0883, 0, 0.4513], ["Ta", "4i", 0.1824, 0, 0.911], ["Ta", "4i", 0.4516, 0, 0.2696], ["Nb", "2a", 0, 0, 0], ["Nb", "4i", 0.2745, 0, 0.3664], ["Nb", "4i", 0.362, 0, 0.8132]], "relaxed_in": "r²SCAN", "before_relaxation": {"source": "a calculated one from the Alexandria database", "space_group": "C2/m", "cell": {"a": 13.685, "b": 4.695, "c": 7.205, "beta": 119.87}, "sites": [["Ta", "4i", 0.0888, 0, 0.4522], ["Ta", "4i", 0.1823, 0, 0.9106], ["Ta", "4i", 0.4522, 0, 0.2703], ["Nb", "2a", 0, 0, 0], ["Nb", "4i", 0.2742, 0, 0.3657], ["Nb", "4i", 0.3623, 0, 0.8142]]}}, "values": {"formation_energy_eV_per_atom": -0.001, "energy_above_hull_meV_per_atom": 5, "cohesive_energy_eV_per_atom": 7.26, "band_gap_eV": 0.0, "states_at_fermi_level_per_eV_per_atom": 1.27, "unenhanced_sommerfeld_coefficient_mJ_per_K2_per_mol_of_atoms": 3.0, "density_g_per_cm3": 12.97, "volume_Å3_per_atom": 18.04, "magnetic_order": "none", "formation_energy_with_spin_orbit_eV_per_atom": -0.004, "band_gap_with_spin_orbit_eV": 0.0, "states_at_fermi_level_with_spin_orbit_per_eV_per_atom": 1.28, "dimensions_of_bonding": 3, "is_polar": false, "nearest_neighbours_Å": {"Nb–Nb": 2.8, "Ta–Nb": 2.83, "Ta–Ta": 2.83}, "neighbours": {"Ta1": "7 Ta (4 at 2.83 to 2.88 and 3 at 3.28 to 3.30 Å) and 7 Nb (4 at 2.83 to 2.89 and 3 at 3.29 to 3.31 Å)", "Ta2": "7 Nb (3 at 2.85 to 2.87 and 4 at 3.31 Å) and 7 Ta (5 at 2.85 to 2.88 and 2 at 3.26 to 3.28 Å)", "Ta3": "6 Nb (3 at 2.83 to 2.89 and 3 at 3.31 Å) and 8 Ta (5 at 2.85 to 2.88 and 3 at 3.26 to 3.30 Å)", "Nb1": "8 Ta (2 at 2.83, 2 at 2.86 and 4 at 3.31 Å) and 6 Nb (4 at 2.88 and 2 at 3.32 Å)", "Nb2": "6 Nb (3 at 2.80 to 2.87 and 3 at 3.30 to 3.32 Å) and 8 Ta (5 at 2.83 to 2.89 and 3 at 3.31 Å)", "Nb3": "6 Nb (5 at 2.80 to 2.88 and 1 at 3.35 Å) and 8 Ta (3 at 2.86 to 2.89 and 5 at 3.29 to 3.31 Å)"}, "lowest_mixture_of_other_formulas": [{"formula": "Ta2Nb3", "space_group": "C2/m", "share_of_atoms": 0.758, "formation_energy_eV_per_atom": -0.005, "structure_is_by_analogy": true}, {"formula": "Ta", "space_group": "P-42_1m", "share_of_atoms": 0.242, "formation_energy_eV_per_atom": -0.01, "lies_below_the_elements_reference": true, "structure_is_from": "the Materials Project"}], "energy_above_that_mixture_meV_per_atom": 5}, "notes_on_the_results": {"notes": ["The relaxed crystal is itself among the listed phases, one from Alexandria.", "No lower state came from starting with parallel or opposed spins."]}, "run_times": {"relaxation_and_ground_state": ["The learned potential PET-MAD, first guess at the structure, which DFT may not use (11 atoms): 14 s on 4 vCPUs (AMD EPYC).", "r²SCAN single point, 2 runs (11 atoms): 14 s (200 k-points, light settings) and 16 s (50 k-points, spin-polarised) on 4 vCPUs (AMD EPYC).", "r²SCAN single point, 18 runs (11 atoms): from 9 s to 27 s (both of those: 200 k-points, spin-polarised, light settings) on 16 vCPUs, summing to 4.1 min.", "r²SCAN relaxation, 2 runs (11 atoms): 17 s (200 k-points, 8 steps) and 23 s (525 k-points, 4 steps) on 16 vCPUs (AMD EPYC).", "r²SCAN single point with band energies (11 atoms, 240 k-points, bands at 296 k-points): 23 s on 16 vCPUs (AMD EPYC).", "r²SCAN single point with density of states (11 atoms, 108 k-points, 864-point k-mesh for the density of states): 8 s on 16 vCPUs (AMD EPYC).", "r²SCAN+SOC single point with density of states (11 atoms, 108 k-points, 864-point k-mesh for the density of states): 41 s on 16 vCPUs (AMD EPYC).", "Together these used 99 vCPU-minutes."]}}